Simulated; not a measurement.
{"formula": "Sr3As", "space_group": "R-3m", "property": "magnetic ground state among collinear orders", "method": {"name": "r²SCAN+rVV10", "program": "dft", "known_error": "On metals with no moment on V to Ni or in an f shell in our tests, it told rightly whether a magnet has a net moment or is an antiferromagnet in 4 of 7, gave moments to 7 of 18 that have no magnetic order, and made weak magnets' moments several times too large. Its competing phases and elements may have used any of our builds. Put on one zero, their energies agreed within 0.13 meV per atom in nine of ten, but about one magnetic run in fifty ended in another state."}, "notes": ["The moments are spins alone, and a site's is that within a sphere whose radius is about 0.4 of its atom's shortest bond.", "A label such as Sr1 counts that element's sites, in the structure's order."], "caution": "Some of these results are doubtful; see the notes after them.", "values": {"magnetic_order": "ferromagnetic", "kind_of_order_is_decided_in_this_method": false, "net_moment_μB_per_formula_unit": 0.74, "magnetisation_T": 0.045, "site_moments_μB": {"Sr1": 0.05, "Sr2": 0.03, "As": 0.05}, "spin_polarisation_at_fermi_level_percent": -20, "list_of_orders": [{"order": "parallel spins", "energy_meV_per_magnetic_atom": 0}, {"order": "no moments", "energy_meV_per_magnetic_atom": 13.2}]}, "structure": {"cell": {"a": 4.509, "c": 32.516}, "sites": [["Sr", "3a", 0, 0, 0], ["Sr", "6c", 0, 0, 0.2159], ["As", "3b", 0, 0, 0.5]], "relaxed_in": "r²SCAN+rVV10", "starting_structure": "a calculated one from the Alexandria database"}, "ground_state": {"method": "r²SCAN+rVV10", "program": "dft", "energy_above_hull_meV_per_atom": 108}, "notes_on_the_results": {"notes": ["By their coarse meshes of k-points, the list's energies can be several meV off.", "The polarisation is averaged over about 0.1 eV, and is negative since it favours the minority spin.", "The magnetic order is undecided, since no order with opposed spins was tried. The values are for parallel spins. DFT often gives a metal weak moments that the real one lacks, so this one's may not be real.", "This is the lowest state found from two collinear starts. The list's distances and energies, per Sr or As atom, are from rougher runs with fewer k-points, on the structure relaxed from parallel spins. With the two compared states relaxed and with the full k-points, the best other state lies 10.8 meV per Sr or As atom higher. Most of the moment lies outside the spheres of the atoms that count as magnetic, so these energies aren't couplings between those atoms' spins."]}}